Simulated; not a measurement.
{"step": "Si2H6* → SiH3SiH2* + H*", "covered_by": "Cl*, 10 in the cell, or 8.9 a nm²", "face": "Mo(110)", "about": "Part of a network of reactions for the thermal atomic layer deposition of Mo on itself. The slab was cut from the crystal at rev-vdW-DF2's lattice (a = 3.149 Å), and is 6.7 Å thick, with its lowest 50% of atoms held. In rev-vdW-DF2's tests of this slab with Cl, CO and an adatom, a finer k-mesh than the energies' moved an energy of adsorption by up to 0.03 eV (1.5%), a wider cell (where the site was the same) by 0.02 eV (0.8%), and more held layers by 0.02 eV (0.9%), where the percentages are of those energies' mean size. ", "method": "Plane-wave PAW DFT in our DFT code. rev-vdW-DF2 made the structures and vibrations, from starts that learned potentials proposed, and r²SCAN+rVV10, optB88-vdW and RPBE are single points on those structures. optB88-vdW is close kin to rev-vdW-DF2, so their agreement shows little. RPBE has no dispersion, so it binds large fragments too weakly, to the slab and to each other. A star marks what is adsorbed. Energies are electronic, with no zero-point energy unless they say so. PET-MAD ran with D3 dispersion. The slab is Mo64, with its lowest 32 atoms held, in a cell of 1.12 nm² by 25 Å, with a dipole correction. Its k-mesh is 2×2 shifted for structures and 3×3 for energies, which are extrapolated from a Gaussian smearing of 0.2 eV. Each energy had a search for lower electronic states. rev-vdW-DF2's also tested for a magnet, and the other methods have spin only where it found one. In a bond or a structure the slab's atoms are marked (s) and the layer's (l), and z is from the slab's highest atom under the layer alone. Atoms count as bonded within 1.22 times the sum of their covalent radii plus 0.1 Å, and hollows of different stacking aren't told apart. Wavenumbers are with the slab held still, so by the reduced mass the stretch of a bond to one of its atoms is too low, by up to about half where that atom is much the lighter. The layer is held still too, so the stretch of a heavy atom's bond to one of its light atoms can be several times too low. The layer's copies are spectators, and whatever the equation names is added to them. Every structure has that same count, which stay whole on the slab but are arranged anew, and its energy is taken against the layer alone, as its own search arranged it, which needn't be the lowest way. What is added can squeeze the spectators into the rest of a small cell, which can cost more than on a wide face at this coverage. Only a metal atom that is added, bare or in a complex, may bond to spectators, and not if one of its ligands is their like. Any other bond to one counts as another species, and so as another step. Whether such a layer would form, or last at a process's temperature, isn't tested here. Each reactant and product is at its lowest found, in a cell of its own with the whole layer. But Si2H6* was sought by landing the free molecule, so a lower form may lie behind a barrier. A path may pass through such a form, and the values still count from the given one.", "the_layer_alone_in_rev-vdW-DF2": {"copies_by_their_bonds": {"Cl to 3 Mo": 10}}, "search": "The learned potential PET-MAD began 18 scans and 40 guesses with the bonds half made, tried tops in 48 further arrangements of the spectators, and refined the lowest. DFT tried 2 of its lowest paths, and a lower one may exist. Moves between sites, of the spectators too, are taken to be faster than the step.", "known_errors": ["Against 15 barriers of small molecules on Ru, Rh, Ir and NiAl, derived from measurements (three are those of functionals that match molecular beams, one of them RPBE), the mean absolute error was 0.41 eV (46% of the mean size) in rev-vdW-DF2, 0.50 (55%) in r²SCAN+rVV10, 0.35 (39%) in optB88-vdW and 0.16 (18%) in RPBE. On average rev-vdW-DF2 put the 7 from the gas 0.56 eV (77%) too low, the 5 splittings on the surface 0.29 eV (31%) too low and the 3 recombinations 0.28 eV (22%) too high. In rev-vdW-DF2, 29 differences between them of over 0.2 eV (0.87 on average) were 58% off, and 86% had the right sign. So rev-vdW-DF2 missed our pass mark (0.2 eV and 25%, with differences under 50% off and 85% right in sign). RPBE met it. Trends between faces are barely tested. No measured case had a halogen, a precursor or a large ligand, or was on Mo or a silicide.", "That check is of clean faces. Among spectators only two values were checked, water's binding among O on Ru and CO's barrier to burning among O on Rh (with 0.44 of a layer, against the measured 0.5), and the mean absolute error was 0.18 eV (20% of the mean size) in rev-vdW-DF2, 0.33 (37%) in r²SCAN+rVV10, 0.18 (21%) in optB88-vdW and 0.27 (30%) in RPBE. These are too few for a pass.", "A lower arrangement may exist. A fragment that is no step's reactant has seldom had such a start.", "Of 161 random states and tops on covered faces, a search twice as long from another seed found one lower by over 0.1 eV for 29 (18%), by 1.12 eV at most, and only a higher one for 25. It found one for 1 of the 2 that had none.", "In 14 random cases with no spin in the narrower cells, VASP's r²SCAN+rVV10 gave the saddles' heights over their two ends within 0.008 eV of this program's on average (1.0% of their mean size), and 0.04 eV at worst."], "outcome": "On the lowest proposed path DFT found no saddle, and its start relaxed straight to the products. The top is no stationary point: DFT relaxed it with its reacting coordinates held where PET-MAD's path was highest, and with springs on any other bond within the adsorbate that was about to part.", "top_above_the_reactants_eV": {"covered": {"rev-vdW-DF2": 0.57, "r²SCAN+rVV10": 0.45, "optB88-vdW": 0.85, "RPBE": 1.48, "range": "1.03 eV, 123% of their mean size (0.40 eV without RPBE)"}}, "top_above_the_free_molecule_eV": {"covered": {"rev-vdW-DF2": 0.27, "r²SCAN+rVV10": 0.13, "optB88-vdW": 0.44, "RPBE": 1.67, "range": "1.54 eV, 245% of their mean size (0.31 eV without RPBE)", "signs": "agree"}}, "top_above_the_products_eV": {"covered": {"rev-vdW-DF2": 0.61, "r²SCAN+rVV10": 0.49, "optB88-vdW": 0.64, "RPBE": 0.68, "range": "0.19 eV, 31% of their mean size (0.15 eV without RPBE)"}}, "reaction_energy_eV": {"covered": {"rev-vdW-DF2": -0.04, "r²SCAN+rVV10": -0.04, "optB88-vdW": 0.21, "RPBE": 0.8, "range": "0.84 eV, 308% of their mean size (0.25 eV without RPBE)", "signs": "differ"}}, "rates": {"about": "By transition-state theory, at kT/h over the highest in free energy of the top and the two sides, with no tunnelling, diffusion or count of equivalent paths. Where two fragments meet, a constant is per site, and is to be multiplied by both coverages. The adsorbate's atoms vibrate harmonically on a rigid slab, with imaginary modes and those under 50 cm⁻¹ raised to that, which understates the entropy of what is loosely bound. They leave out the layer's own vibrations and the entropy of its arrangements.", "°C": [200, 300, 400], "forward": {"rev-vdW-DF2_zero_point_change_to_the_top_eV": -0.01, "rev-vdW-DF2_prefactor_over_the_top_at_300_°C_per_s": "1.9e+10", "log10_rate_constant_per_s": {"rev-vdW-DF2": [4.4, 5.4, 6.1], "r²SCAN+rVV10": [5.7, 6.4, 7.0], "optB88-vdW": [1.4, 2.9, 4.0], "RPBE": [-5.2, -2.6, -0.7], "range": [10.9, 9.0, 7.7], "range_without_RPBE": [4.3, 3.5, 3.0]}}, "backward": {"rev-vdW-DF2_zero_point_change_to_the_top_eV": -0.03, "rev-vdW-DF2_prefactor_over_the_top_at_300_°C_per_s": "3.9e+12", "log10_rate_constant_per_s": {"rev-vdW-DF2": [6.3, 7.5, 8.3], "r²SCAN+rVV10": [7.6, 8.5, 9.2], "optB88-vdW": [6.0, 7.2, 8.0], "RPBE": [5.6, 6.8, 7.7], "range": [2.0, 1.7, 1.5], "range_without_RPBE": [1.6, 1.3, 1.2]}}, "from_the_gas": {"about": "Of an ideal gas that is trapped at every collision, and then either leaves or takes this step, on 15 sites a nm². It assumes a free way to where the path begins, which may be a ready hole in the layer, so the real chance may be orders of magnitude lower.", "collisions_per_site_and_s_at_10_Pa": [10000.0, 9300.0, 8600.0], "log10_chance_per_collision_if_the_way_in_is_free": {"rev-vdW-DF2": [-8.0, -7.4, -6.9], "r²SCAN+rVV10": [-6.5, -6.2, -5.9], "optB88-vdW": [-9.8, -8.9, -8.2], "RPBE": [-23.0, -19.8, -17.5], "range": [16.5, 13.6, 11.6], "range_without_RPBE": [3.3, 2.7, 2.3]}}}, "in_rev-vdW-DF2": {"apart": {"Si2H6*": "it lies clear of the slab", "H*": "H to 3 Mo", "SiH3SiH2*": "Si to 3 Mo; H to 1 Mo (×2)"}, "along_the_path": {"top": {"eV_against_the_top_on_the_structures_mesh": 0.0, "parting_Si5–H6_Å": 1.73, "bonded": "Si to 2 Mo; H to 1 Mo (×2)"}, "after": {"eV_against_the_top_on_the_structures_mesh": -0.27, "parting_Si5–H6_Å": 2.64, "bonded": "Si to 2 Mo; H to 3 Mo; H to 1 Mo"}}, "at_the_top": {"bonds_to_the_slab_Å": {"Si5–Mo(s)": [2.59, 2.61], "H6–Mo(s)": [1.79], "H8–Mo(s)": [1.89]}, "own_bonds_Å": {"Si1–H2": 1.5, "Si1–H3": 1.5, "Si1–H4": 1.49, "Si1–Si5": 2.38, "Si5–H6": 1.73, "Si5–H7": 1.5, "Si5–H8": 1.66}, "bader_charge_e": -0.32, "bader_charges_e": {"Si1": 1.98, "H2": -0.64, "H3": -0.65, "H4": -0.64, "Si5": 1.27, "H6": -0.47, "H7": -0.64, "H8": -0.54}, "work_function_eV": {"the_layer_alone": 4.63, "with_it": 4.61}, "wavenumbers_cm-1": "65 87 129 150 191 218 422 427 488 508 534 704 736 847 907 923 1012 1231 1349 1594 2093 2136 2146 2169", "to_the_nearest_spectators_Å": ["H6–Cl(l) 2.48", "H7–Cl(l) 2.84", "H8–Cl(l) 3.13"], "structure_Å": "Si1 0.00 0.00 4.06; H2 -1.14 -0.96 4.21; H3 -0.08 1.01 5.16; H4 1.28 -0.74 4.21; Si5 -0.30 1.22 2.04; H6 1.09 2.01 1.39; H7 -0.75 2.53 2.61; H8 -1.69 0.43 1.58; Mo(s) 1.20 1.00 -0.08; Mo(s) -1.50 0.91 -0.24; Cl(l) 1.72 4.38 1.78; Cl(l) -1.70 5.04 1.67; Cl(l) -4.68 -0.47 1.69"}}, "notes": ["In RPBE the reactant lies above the free molecule at this structure, so barriers and rates from that state mean little there."], "doubts": ["The barrier to getting through the layer from the gas has no estimate here, and may be what limits this step.", "Some of these results are doubtful; see the notes after them."], "notes_on_the_results": {"doubts": ["In rev-vdW-DF2 1 of 5 starts of Si2H6* didn't stay as they were. The lowest of those became SiH3SiH2* + H*, 0.31 eV above the given state, which may be short-lived.", "In rev-vdW-DF2 1 of 5 starts of SiH3SiH2* didn't stay as they were. The lowest of those became SiH3SiH* + H*, 0.11 eV below the given state, which may be short-lived."]}, "run_times": ["a search for a fragment's layers with the learned potential PET-MAD (80 atoms): 1,005 s on 16 vCPUs (AMD EPYC).", "anneals by molecular dynamics, and relaxations with a learned potential, and not DFT (74 atoms): 76 s on one shared H100.", "relaxations with a learned potential, and not DFT (74 atoms): 2 s on one shared H100.", "rev-vdW-DF2 relaxation of a slab in our DFT code, 5 runs (74 atoms): 46 to 205 s each on 16 vCPUs (AMD EPYC, Intel Xeon).", "rev-vdW-DF2 single point on a slab in our DFT code, with a search for lower electronic states, 4 runs (74 to 82 atoms): 24 to 526 s each on 16 vCPUs (AMD EPYC).", "a search for a fragment's poses with the learned potential PET-MAD (72 atoms): 119 s on 16 vCPUs (AMD EPYC).", "a search for a fragment's poses among spectators with the learned potential PET-MAD (82 atoms): 369 s on 16 vCPUs (AMD EPYC).", "a search for a step's saddles with the learned potential PET-MAD (82 atoms): 768 s on 16 vCPUs (AMD EPYC).", "rev-vdW-DF2 search for a saddle and its ends in our DFT code, with the learned potential PET-MAD choosing the steps (82 atoms): 1,000 s on 16 vCPUs (AMD EPYC).", "r²SCAN+rVV10 single point on a slab in our DFT code, with a search for lower electronic states, 2 runs (74 to 82 atoms): 152 to 205 s each on 16 vCPUs (AMD EPYC).", "optB88-vdW single point on a slab in our DFT code, with a search for lower electronic states, 2 runs (74 to 82 atoms): 42 to 62 s each on 16 vCPUs (AMD EPYC).", "RPBE single point on a slab in our DFT code, with a search for lower electronic states, 2 runs (74 to 82 atoms): 39 to 41 s each on 16 vCPUs (AMD EPYC).", "rev-vdW-DF2 force constants of an adsorbate by finite differences in our DFT code, 2 runs (82 atoms): 281 to 303 s each on 16 vCPUs (AMD EPYC)."]}